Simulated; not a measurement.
{"formula": "TlMo3Se3", "space_group": "P6_3/m", "property": "relaxed structure and formation energy", "method": {"name": "r²SCAN+rVV10", "program": "our DFT code"}, "notes": ["The values with spin–orbit coupling rest on a further run, with no atom moved. All the others leave it out. In our tests on six compounds, our DFT code and VASP differed by 0.01 eV per atom on average in the coupling's effect on the formation energy.", "The hull is built from a list of measured and predicted phases of these elements, in the same method. Most of those were relaxed by a learned potential and then loosely by DFT, which in a few left the potential's cell as it was.", "In our tests the cohesive energies of 22 transition metals missed by 0.4 eV per atom on average, and a compound carries its elements' errors in proportion.", "Without spin–orbit coupling, which lowers free atoms of Tl, Pb, Bi and Po, the cohesive energy is too high.", "The formation energy is relative to hcp Tl, bcc Mo and trigonal Se.", "Our list of phases has no other structure of this formula, so none was compared."], "caution": "Some of these results are doubtful; see the notes after them.", "structure": {"cell": {"a": 8.982, "c": 4.483}, "sites": [["Tl", "2c", "1/3", "2/3", 0.25], ["Mo", "6h", 0.1509, -0.0323, 0.25], ["Se", "6h", -0.0662, 0.6341, 0.25]], "relaxed_in": "r²SCAN+rVV10", "before_relaxation": {"source": "a calculated one from the Materials Project", "space_group": "P6_3/m", "cell": {"a": 9.905, "c": 4.516}, "sites": [["Tl", "2c", "1/3", "2/3", 0.25], ["Mo", "6h", 0.1652, 0.0213, 0.25], ["Se", "6h", 0.0428, 0.7163, 0.25]]}}, "values": {"formation_energy_eV_per_atom": -0.569, "energy_above_hull_meV_per_atom": 0, "cohesive_energy_eV_per_atom": 4.64, "band_gap_eV": 0.0, "states_at_fermi_level_per_eV_per_atom": 0.016, "unenhanced_sommerfeld_coefficient_mJ_per_K2_per_mol_of_atoms": 0.04, "density_g_per_cm3": 7.73, "volume_Å3_per_atom": 22.37, "magnetic_order": "none", "formation_energy_with_spin_orbit_eV_per_atom": -0.545, "band_gap_with_spin_orbit_eV": 0.0, "states_at_fermi_level_with_spin_orbit_per_eV_per_atom": 0.015, "dimensions_of_bonding": 3, "is_polar": false, "nearest_neighbours_Å": {"Mo–Se": 2.62, "Tl–Se": 3.41}, "neighbours": {"Tl": "9 Se (6 at 3.41 and 3 at 3.45 Å)", "Mo": "4 Se (1 at 2.62, 1 at 2.63 and 2 at 2.70 Å) and 6 Mo (2 at 2.63 and 4 at 2.71 Å)", "Se": "4 Mo (1 at 2.62, 1 at 2.63 and 2 at 2.70 Å) and 3 Tl (2 at 3.41 and 1 at 3.45 Å)"}, "shortest_distances_of_other_pairs_Å": {"Tl–Mo": 3.8}, "lowest_mixture_of_other_formulas": [{"formula": "Tl2Mo9Se11", "space_group": "R-3", "share_of_atoms": 0.786, "formation_energy_eV_per_atom": -0.591, "structure_is_from": "the Materials Project"}, {"formula": "Tl2Se", "space_group": "P3", "share_of_atoms": 0.107, "formation_energy_eV_per_atom": -0.424, "structure_is_by_analogy": true}, {"formula": "Mo", "share_of_atoms": 0.107}], "energy_above_that_mixture_meV_per_atom": -59}, "measured": ["The measured superconducting critical temperature is 4.2 K, with about 6% of the Tl missing, by AC susceptibility, on single crystals and polycrystals (Petrović et al., arXiv:1007.5365, 2010).", "Another published value of the superconducting critical temperature is 5.8 K, the highest observed (quoted by Gannon et al., arXiv:1806.08153, 2018).", "The measured Sommerfeld coefficient is 0.91 mJ/K² per mole of formula units, with about 6% of the Tl missing, from 1.3 to 10 K, by relaxation calorimetry, on a single crystal (Petrović et al., arXiv:1007.5365, 2010).", "Measured: Sommerfeld coefficient 0.065 mJ/(K² mol of atoms) (with about 6% of the Tl missing, from 1.3 to 10 K, by relaxation calorimetry, on a single crystal).", "Measured: band gap 0 eV (Fe3Te3Tl type, a metal, no gap)."], "notes_on_the_results": {"notes": ["DFT reaches this structure both by itself and after a learned potential has taken the relaxation's first steps. No distortion of lower symmetry was looked for, except any that an order of spins or orbitals brings, so the crystal may be unstable against one.", "The states at the Fermi level are averaged over about 0.1 eV. The mesh of k-points doesn't resolve so few, so they and the Sommerfeld coefficient are only rough.", "The crystal's relaxation moved far from the starting structure.", "Through its 9 Se, Tl shares faces with 2 Tl and 3 Mo, edges with 6 Tl and 6 Mo, and corners with 15 Mo. Through its 4 Se, Mo shares a face with 1 Tl, edges with 2 Tl and 4 Mo, and corners with 5 Tl and 4 Mo (Mo–Se–Mo 60 to 112°).", "The relaxed crystal is itself among the listed phases, one from the Materials Project, and the Materials Project or the COD lists a sample in its space group.", "No moments survive from a start with parallel spins.", "It has no gap, as the valence and conduction bands overlap, by at least 0.15 eV.", "With spin–orbit coupling it has no gap, as the valence and conduction bands overlap by at least 0.14 eV. Without it there is none, as they overlap by at least 0.15 eV. The two overlaps come from different k-points, so a change in them needn't all be the coupling's.", "Its bands, in r²SCAN+rVV10, touch or overlap only slightly, and that functional can close a real gap."], "on_the_method": {"known_error": "On compounds with a large volume per atom in our tests, it missed measured formation enthalpies by 0.06 eV per atom and volumes by 1.7% on average. Its competing phases and elements may have used any of our builds. Put on one zero, their energies agreed within 0.13 meV per atom in nine of ten, but about one magnetic run in fifty ended in another state."}}, "run_times": {"relaxation_and_ground_state": ["The learned potential PET-MAD, first guess at the structure, which DFT may not use (14 atoms): 16 s on 4 vCPUs (AMD EPYC).", "Our DFT code, r²SCAN+rVV10 single point, 2 runs (14 atoms, 45 k-points, spin-polarised): 18 to 20 s each on 4 vCPUs (Intel Xeon).", "Our DFT code, r²SCAN+rVV10 relaxation, 4 runs (14 atoms): from 9 s (225 k-points, 3 steps) to 20 s (45 k-points, 8 steps) on 16 vCPUs (Intel Xeon), summing to 54 s.", "Our DFT code, r²SCAN+rVV10 single point with band energies, 2 runs (14 atoms, 112 k-points): 17 s (bands at 58 k-points) and 61 s (bands at 333 k-points) on 16 vCPUs (Intel Xeon).", "Our DFT code, r²SCAN+rVV10 single point with band energies (14 atoms, 112 k-points, bands at 8 k-points): 28 s on 4 vCPUs (Intel Xeon).", "Our DFT code, r²SCAN+rVV10 single point with density of states (14 atoms, 112 k-points, 896-point k-mesh for the density of states): 15 s on 16 vCPUs (Intel Xeon).", "Our DFT code, r²SCAN+rVV10+SOC single point with density of states (14 atoms, 112 k-points, 896-point k-mesh for the density of states): 43 s on 16 vCPUs (Intel Xeon).", "Our DFT code, r²SCAN+rVV10+SOC single point with band energies (14 atoms, 112 k-points, bands at 10 k-points): 28 s on 16 vCPUs (Intel Xeon).", "Together these used 64 vCPU-minutes."]}}